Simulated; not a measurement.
{"formula": "KSc(SO4)2", "space_group": "P-3m1", "property": "electric field gradients and quadrupole couplings", "method": {"name": "r²SCAN", "program": "dft", "known_error": "In our tests on 74 crystals, 83 quadrupole couplings of various elements lay typically 10% from the measured ones, and within 25% four times in five, though small ones can be far off."}, "notes": ["The gradients are for atoms at rest. Vzz is the tensor's principal value of largest size. A coupling is the size of eQVzz/h, for the isotope's tabulated quadrupole moment Q (Stone, IAEA, INDC(NDS)-0833, 2021). A site's number counts its element's sites in the structure's order.", "The remaining notes are on the crystal's structure and ground state.", "The gap in r²SCAN is typically 20 to 30% too narrow, by our tests."], "structure": {"cell": {"a": 5.244, "c": 7.539}, "sites": [["K", "1a", 0, 0, 0], ["Sc", "1b", 0, 0, 0.5], ["S", "2d", "1/3", "2/3", 0.2626], ["O", "2d", "1/3", "2/3", 0.0712], ["O", "6i", 0.1805, 0.8195, 0.3323]], "relaxed_in": "r²SCAN", "starting_structure": "a calculated one from the Materials Cloud three-dimensional crystals database, as copied in the data set Massive Atomic Diversity"}, "values": {"sites": {"K": {"Vzz_1e21_V_per_m2": 0.116, "asymmetry": 0.0, "isotope": "39K", "quadrupole_coupling_size_MHz": 0.169, "highest_NQR_line_MHz": 0.084}, "Sc": {"Vzz_1e21_V_per_m2": -0.035, "asymmetry": 0.0, "Vzz_axis": "along c", "isotope": "45Sc", "quadrupole_coupling_size_MHz": 0.187, "highest_NQR_line_MHz": 0.04}, "S": {"Vzz_1e21_V_per_m2": -3.64, "asymmetry": 0.0, "isotope": "33S", "quadrupole_coupling_size_MHz": 6.11, "highest_NQR_line_MHz": 3.05}, "O1": {"Vzz_1e21_V_per_m2": 12.8, "asymmetry": 0.0, "isotope": "17O", "quadrupole_coupling_size_MHz": 7.9, "highest_NQR_line_MHz": 2.37}, "O2": {"Vzz_1e21_V_per_m2": 14.1, "asymmetry": 0.03, "isotope": "17O", "quadrupole_coupling_size_MHz": 8.73, "highest_NQR_line_MHz": 2.62}}}, "ground_state": {"method": "r²SCAN", "program": "dft", "energy_above_hull_meV_per_atom": 13, "magnetic_order": "none"}, "notes_on_the_results": {"notes": ["The remaining notes are on the crystal's structure and ground state.", "The crystal lies 13 meV per atom above another structure of this formula, one from the Materials Project in space group C2/m."]}, "run_times": {"this_property": ["r²SCAN single point with electric field gradients (12 atoms, 240 k-points): 10 s on 4 vCPUs (AMD EPYC)."]}}